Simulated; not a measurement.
{"formula": "Ca3MgAu6Ge4", "space_group": "Imm2", "property": "Mössbauer parameters", "of": {"nucleus": "197Au"}, "method": {"name": "r²SCAN", "program": "dft", "known_error": "Those of linear gold(I) were 11 to 38% too small, and those of square-planar gold(III) up to 1.9 mm/s off, most of all where the measured one is near zero."}, "notes": ["Spin–orbit coupling is left out, which can move the gradients at and beside Au. In our tests it moved some heavy elements' by next to nothing, and Bi's in Bi₂Se₃ by over half.", "The line was fitted to shifts from −1.47 to +2.45 mm/s, so one outside that range may be further off."], "caution": "Some of these results are doubtful; see the notes after them.", "structure": {"cell": {"a": 4.49, "b": 13.343, "c": 9.347}, "sites": [["Ca", "2a", 0, 0, 0], ["Ca", "4d", 0, 0.2947, -0.0016], ["Mg", "2b", 0, 0.5, 0.1834], ["Au", "2a", 0, 0, 0.5283], ["Au", "2b", 0, 0.5, 0.8456], ["Au", "4d", 0, 0.1246, 0.2668], ["Au", "4d", 0, 0.3476, 0.3719], ["Ge", "4d", 0, 0.1438, 0.7267], ["Ge", "4d", 0, 0.3298, 0.6484]], "relaxed_in": "r²SCAN", "starting_structure": "a calculated one, made by putting other elements into a structure from the Materials Project or the Crystallography Open Database and relaxing it with the learned potential PET-OMat"}, "values": {"sites": {"Au1": {"isomer_shift_mm_per_s": null, "quadrupole_splitting_mm_per_s": -0.48, "Vzz_1e21_V_per_m2": -4.42, "asymmetry": 0.33, "Vzz_axis": "along c"}, "Au2": {"isomer_shift_mm_per_s": null, "quadrupole_splitting_mm_per_s": -1.5, "Vzz_1e21_V_per_m2": -14.1, "asymmetry": 0.15, "Vzz_axis": "along a"}, "Au3": {"isomer_shift_mm_per_s": null, "quadrupole_splitting_mm_per_s": 3.88, "Vzz_1e21_V_per_m2": 35.9, "asymmetry": 0.32, "Vzz_axis": "at 82° to its shortest bond (to Ge)"}, "Au4": {"isomer_shift_mm_per_s": null, "quadrupole_splitting_mm_per_s": 4.18, "Vzz_1e21_V_per_m2": 39.4, "asymmetry": 0.09, "Vzz_axis": "at 82° to its shortest bond (to Ge)"}}}, "ground_state": {"method": "r²SCAN", "program": "dft", "energy_above_hull_meV_per_atom": 25, "magnetic_order": "none"}, "notes_on_the_results": {"notes": ["The parameters are for atoms at rest. Velocities are for the γ ray of 77.3 keV. The splitting has the sign of eQVzz, for the ground level's tabulated quadrupole moment Q of +547 mb (Stone, IAEA, INDC(NDS)-0833, 2021). A site's number counts its element's sites in the structure's order.", "At Au1 the isomer shift comes out as +2.37 mm/s.", "At Au1, a coarser mesh of k-points changes the quadrupole splitting by 0.03 mm/s.", "At Au2 the isomer shift comes out as +1.41 mm/s.", "At Au3 the isomer shift comes out as +2.96 mm/s.", "At Au4 the isomer shift comes out as +4.14 mm/s.", "By Löwdin's projections in the DFT code, Au2's d orbitals hold 9.71 electrons, and dxy + dx²−y² − (dxz + dyz)/2 − dz² is 0.00, with z along the axis of Vzz; Au3's d orbitals hold 9.66 electrons, and dxy + dx²−y² − (dxz + dyz)/2 − dz² is −0.05, with z along the axis of Vzz; Au4's d orbitals hold 9.64 electrons, and dxy + dx²−y² − (dxz + dyz)/2 − dz² is −0.06, with z along the axis of Vzz. These counts move charge from anions to cations, so they compare only between sites with like neighbours, and to about 0.03 electron. A positive imbalance makes Vzz more positive, but uneven p orbitals, which aren't counted, often outweigh it.", "The isomer shift is against a source in Pt, from the density at the nucleus by a straight line that is fitted to the measured shifts of 12 sites. It misses those by nearly a fifth of their range, so the shift isn't given as a value."]}, "run_times": {"this_property": ["r²SCAN single point with electric field gradients (14 atoms, 675 k-points): 2.1 min on 4 vCPUs (Intel Xeon).", "r²SCAN single point with electric field gradients on a coarser k-mesh as a check (14 atoms, 324 k-points): 2.3 min on 4 vCPUs (Intel Xeon).", "r²SCAN single point (14 atoms, 324 k-points): 17 s on 16 vCPUs (AMD EPYC).", "Together these used 22 vCPU-minutes."]}}